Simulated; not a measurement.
{"series": "S_Se in monolayer WSe₂", "what_changes": "the biaxial strain", "about": "These values are gathered from the members' own records, and the series may have further members that aren't given here. A pair of members is compared in the methods that have both. The methods disagree on it if two put it in opposite orders, each by more than any stated margin, and it's otherwise too close to tell if one is within that margin. Signs are counted likewise. A percentage is null where the mean size is within the margin. Agreement between methods doesn't show that they're right.", "quantities": [{"quantity": "the neutral defect's formation energy, with every element from its own phase, in eV", "methods_and_checks": ["Plane-wave DFT, of single defects or pairs in free-standing monolayers, in cells of 72 to 252 sites at Γ, with no spin–orbit coupling. Each charge's lowest shape and spin was searched for, and charged cells are corrected to a lone defect. HSE06, r²SCAN+rVV10 and rev-vdW-DF2 are relaxed on their own lattices. The screened hybrid, whose exact exchange follows the sheet's screening, is a single point on HSE06's structure. X_Y is X on a site of Y, v a vacancy, ad an adatom and i an interstitial. The levels missed their lab check, by about 15% of the gap against 12 that were measured on substrates, and ordered those no better than chance. HSE06's type of doping was right in 24 of 26 cases. No formation energy was checked against a measurement."], "members": [{"member": "-2%", "HSE06": -0.48, "r²SCAN+rVV10": -0.54, "rev-vdW-DF2": -0.58}, {"member": "0%", "HSE06": -0.39, "r²SCAN+rVV10": -0.46, "rev-vdW-DF2": -0.5}, {"member": "+2%", "HSE06": -0.31, "r²SCAN+rVV10": -0.38, "rev-vdW-DF2": -0.43}, {"member": "+4%", "HSE06": -0.24, "r²SCAN+rVV10": -0.3, "rev-vdW-DF2": -0.36}], "agreement": {"margin": 0.1, "all methods": {"on_each_member's_sign": {"agree": 4, "disagree": 0}, "on_each_pair's_order": {"agree": 3, "disagree": 0, "too_close_to_tell": 3}}, "r²SCAN+rVV10 against HSE06": {"on_each_member's_sign": {"agree": 4, "disagree": 0}, "on_each_pair's_order": {"agree": 3, "disagree": 0, "too_close_to_tell": 3}, "mean_difference": -0.065, "mean_absolute_difference_as_percent_of_the_mean_size": 18.3, "mean_absolute_difference_in_changes_between_members_as_percent_of_their_mean_size": 5.0}, "rev-vdW-DF2 against HSE06": {"on_each_member's_sign": {"agree": 4, "disagree": 0}, "on_each_pair's_order": {"agree": 3, "disagree": 0, "too_close_to_tell": 3}, "mean_difference": -0.112, "mean_absolute_difference_as_percent_of_the_mean_size": 31.7, "mean_absolute_difference_in_changes_between_members_as_percent_of_their_mean_size": 8.8}}}]}